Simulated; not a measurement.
{"step": "HCN* → CN* + H*", "face": "Cu(111)", "about": "Part of a network of reactions for the thermal atomic layer deposition of Cu on itself. The slab was cut from the crystal at rev-vdW-DF2's lattice (a = 3.608 Å), and is 6.2 Å thick, with its lowest 50% of atoms held. In rev-vdW-DF2's tests of this slab with Cl, CO and an adatom, a finer k-mesh than the energies' moved an energy of adsorption by up to 0.02 eV (1.4%), a wider cell (where the site was the same) by 0.03 eV (2.2%), and more held layers by 0.04 eV (3.0%), where the percentages are of those energies' mean size.", "method": "Plane-wave PAW DFT in our DFT code. rev-vdW-DF2 made the structures and vibrations, from starts that learned potentials proposed, and r²SCAN+rVV10, optB88-vdW and RPBE are single points on those structures. optB88-vdW is close kin to rev-vdW-DF2, so their agreement shows little, and RPBE has no dispersion, so it binds large fragments too weakly. A star marks what is adsorbed. Each fragment is alone in its cell on a clean face, where a film that grows is crowded and rough. Energies are electronic, with no zero-point energy unless they say so. The slab is Cu64, with its lowest 32 atoms held, in a cell of 0.90 nm² by 22.5 Å, with a dipole correction. Its k-mesh is 2×2 shifted for structures and 4×4 shifted for energies, which are extrapolated from a Gaussian smearing of 0.2 eV. Each energy had a search for lower electronic states. rev-vdW-DF2's also tested for a magnet, and the other methods have spin only where it found one. Wavenumbers are with the slab held still, so by the reduced mass the stretch of a bond to one of its atoms is too low, by up to about half where that atom is much the lighter. Reactants and products are each at their lowest found, and apart, from runs that aren't among those timed here. Free molecules and solids were relaxed in rev-vdW-DF2 too, in cells and meshes of their own, and each method has one cutoff for them and the slab. Atoms count as bonded within 1.22 times the sum of their covalent radii plus 0.1 Å, and hollows of different stacking aren't told apart.", "search": "The learned potential PET-MAD began 18 scans and 40 guesses with the bonds half made, and refined the lowest, which it also tried at 24 other places. Another learned potential climbed from 32 copies of the lowest tops. DFT tried 4 of the lowest paths, and a lower one may exist. Moves between sites and conformers are taken to be faster than the step. One calculator jumped between all these structures, which is the likely cause of any warning on its trajectory's energy.", "known_errors": ["Against 15 barriers of small molecules on Ru, Rh, Ir and NiAl, derived from measurements (three are those of functionals that match molecular beams, one of them RPBE), the mean absolute error was 0.41 eV (46% of the mean size) in rev-vdW-DF2, 0.50 (55%) in r²SCAN+rVV10, 0.35 (39%) in optB88-vdW and 0.16 (18%) in RPBE. On average rev-vdW-DF2 put the 7 from the gas 0.56 eV (77%) too low, the 5 splittings on the surface 0.29 eV (31%) too low and the 3 recombinations 0.28 eV (22%) too high. In rev-vdW-DF2, 29 differences between them of over 0.2 eV (0.87 on average) were 58% off, and 86% had the right sign. So rev-vdW-DF2 missed our pass mark (0.2 eV and 25%, with differences under 50% off and 85% right in sign). RPBE met it. Trends between faces are barely tested. No measured case had a halogen, a precursor or a large ligand, or was on Mo or a silicide.", "A random 162 steps were searched again on PET-MAD alone, about three times as hard and from another seed. In rev-vdW-DF2 its top was over 0.1 eV lower (about 14% of a typical barrier) in 24, and that much higher in 11. Only 10 of the lower ones were converged saddles that lead to the products, and those were at most 0.5 eV lower.", "As a test of the program alone, VASP made r²SCAN+rVV10 single points on the same structures for 1099 steps of smaller fragments without spin. Its barriers differed from our DFT code's by a mean 0.004 eV (0.6% of their mean size), and by at most 0.03."], "outcome": "The top is a saddle that was converged on DFT's forces, with a negative curvature along its mode. DFT relaxations from its two sides gave the structures before and after it. Those could stop at 0.05 eV/Å, so either may be a shelf and no true minimum.", "top_above_the_reactants_eV": {"rev-vdW-DF2": 0.94, "r²SCAN+rVV10": 0.81, "optB88-vdW": 1.03, "RPBE": 1.04, "range": "0.23 eV, 24% of their mean size (0.22 eV without RPBE)"}, "top_above_the_free_molecule_eV": {"rev-vdW-DF2": 0.58, "r²SCAN+rVV10": 0.29, "optB88-vdW": 0.66, "RPBE": 1.15, "range": "0.86 eV, 128% of their mean size (0.37 eV without RPBE)", "signs": "agree"}, "reaction_energy_eV": {"rev-vdW-DF2": -0.33, "r²SCAN+rVV10": -0.55, "optB88-vdW": -0.28, "RPBE": -0.27, "range": "0.28 eV, 78% of their mean size (0.27 eV without RPBE)", "signs": "agree"}, "rates": {"about": "By transition-state theory, at kT/h over the highest in free energy of the top and the two sides, with no tunnelling, diffusion or count of equivalent paths. Where two fragments meet, a constant is per site, and is to be multiplied by both coverages. The adsorbate's atoms vibrate harmonically on a rigid slab, with imaginary modes and those under 50 cm⁻¹ raised to that, which understates the entropy of what is loosely bound.", "°C": [200, 300, 400], "forward": {"rev-vdW-DF2_zero_point_change_to_the_top_eV": -0.17, "rev-vdW-DF2_prefactor_over_the_top_at_300_°C_per_s": "5.2e+12", "log10_rate_constant_per_s": {"rev-vdW-DF2": [4.5, 6.0, 7.0], "r²SCAN+rVV10": [5.8, 7.1, 8.0], "optB88-vdW": [3.5, 5.2, 6.4], "RPBE": [3.4, 5.0, 6.2], "range": [2.4, 2.1, 1.8], "range_without_RPBE": [2.3, 1.9, 1.6]}}, "backward": {"rev-vdW-DF2_zero_point_change_to_the_top_eV": -0.05, "rev-vdW-DF2_prefactor_over_the_top_at_300_°C_per_s": "1.3e+13", "log10_rate_constant_per_s": {"rev-vdW-DF2": [0.0, 2.4, 4.0], "r²SCAN+rVV10": [-1.0, 1.5, 3.3], "optB88-vdW": [-0.4, 2.1, 3.8], "RPBE": [-0.4, 2.0, 3.7], "range": [1.0, 0.9, 0.7], "range_without_RPBE": [1.0, 0.9, 0.7]}}, "from_the_gas": {"about": "Of an ideal gas that is trapped at every collision, and then either leaves or takes this step, on 15 sites a nm².", "collisions_per_site_and_s_at_10_Pa": [16000.0, 14000.0, 13000.0], "log10_chance_per_collision": {"rev-vdW-DF2": [-7.1, -6.1, -5.4], "r²SCAN+rVV10": [-4.0, -3.6, -3.2], "optB88-vdW": [-7.9, -6.8, -6.0], "RPBE": [-13.2, -11.1, -9.7], "range": [9.2, 7.5, 6.5], "range_without_RPBE": [3.9, 3.2, 2.8]}}}, "in_rev-vdW-DF2": {"apart": {"HCN*": "N to 1 Cu", "CN*": "C to 3 Cu", "H*": "H to 3 Cu"}, "along_the_path": {"before": {"eV_against_the_top_on_the_structures_mesh": -0.88, "parting_C1–H2_Å": 1.1, "bonded": "C to 3 Cu; N to 3 Cu"}, "top": {"eV_against_the_top_on_the_structures_mesh": 0.0, "parting_C1–H2_Å": 1.51, "bonded": "C to 3 Cu; H to 1 Cu"}, "after": {"eV_against_the_top_on_the_structures_mesh": -1.15, "parting_C1–H2_Å": 2.85, "bonded": "C to 3 Cu; H to 3 Cu"}}, "at_the_top": {"bonds_to_the_slab_Å": {"C1–Cu(s)": [1.96, 2.19, 2.2], "H2–Cu(s)": [1.57]}, "own_bonds_Å": {"C1–N3": 1.2}, "bader_charge_e": -0.53, "bader_charges_e": {"C1": 0.5, "H2": 0.01, "N3": -1.04}, "work_function_eV": {"clean": 5.02, "with_it": 5.47}, "d_band_centre_of_the_bonded_atoms_when_clean_eV": -2.44, "largest_move_of_a_slab_atom_Å": 0.07, "wavenumbers_cm-1": "956i 72 101 151 230 246 364 1602 1902", "structure_Å": "C1 0.00 0.00 1.52; H2 0.36 1.47 1.55; N3 -0.02 -0.65 2.53; Cu(s) -1.30 -0.96 0.05; Cu(s) -0.01 1.28 0.03; Cu(s) 1.28 -0.99 0.02"}}, "notes": ["In RPBE the reactant lies above the free molecule at this structure, so that method's rates here mean little.", "No barrier was sought between the gas and its adsorbed state."], "run_times": ["a search for a fragment's poses with the learned potential PET-MAD (67 atoms): 182 s on 16 vCPUs (Intel Xeon).", "a search for a step's saddles with the learned potential PET-MAD (67 atoms): 1,136 s on 16 vCPUs (Intel Xeon).", "rev-vdW-DF2 search for a saddle and its ends in our DFT code, with the learned potential PET-MAD choosing the steps, 2 runs (67 atoms): 451 to 4,444 s each on 16 vCPUs (AMD EPYC, Intel Xeon).", "rev-vdW-DF2 relaxation of a slab in our DFT code (64 atoms): 33 s on 16 vCPUs (AMD EPYC).", "rev-vdW-DF2 single point on a slab in our DFT code, with a search for lower electronic states, 3 runs (64 to 67 atoms): 61 to 474 s each on 16 vCPUs (AMD EPYC, Intel Xeon).", "r²SCAN+rVV10 single point on a slab in our DFT code, with a search for lower electronic states, 2 runs (64 to 67 atoms): 156 to 172 s each on 16 vCPUs (AMD EPYC).", "optB88-vdW single point on a slab in our DFT code, with a search for lower electronic states, 2 runs (64 to 67 atoms): 51 to 52 s each on 16 vCPUs (AMD EPYC).", "RPBE single point on a slab in our DFT code, with a search for lower electronic states, 2 runs (64 to 67 atoms): 42 to 51 s each on 16 vCPUs (AMD EPYC).", "searches for saddles and their ends with a learned potential, and not DFT (67 atoms): 20 s on one shared H100.", "rev-vdW-DF2 force constants of an adsorbate by finite differences in our DFT code (67 atoms): 421 s on 16 vCPUs (Intel Xeon)."]}